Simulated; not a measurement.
{"formula": "LiCeO2", "space_group": "P2_1/c", "property": "relaxed structure and formation energy", "method": {"name": "r²SCAN+U (U = 1 eV on Ce)", "program": "dft", "known_error": "On oxides and halides of Ce and uranium in our tests, it missed measured formation enthalpies by 0.04 eV per atom on average."}, "notes": ["A learned potential took the relaxation's first steps, and DFT finished it. No distortion of lower symmetry was looked for, except any that an order of spins or orbitals brings, so the crystal may be unstable against one.", "The hull is built from a list of measured and predicted phases of these elements, in the same method. Most of those were relaxed by a learned potential and then loosely by DFT, which in a few left the potential's cell as it was.", "The energies of the metals with a U, and of O₂, F₂ and Cl₂, each have a shift that is fitted to measured formation enthalpies.", "A label such as O1 counts that element's sites, in the structure's order.", "The formation energy is relative to bcc Li, Ce's fitted energy and O₂'s fitted energy.", "The electrons with a U may settle in several states, and this is the lowest that a search found in this cell. The moment on Ce is the spin alone, without the orbital moment, which opposes the spin and is usually larger.", "In our tests on UO₂, CeO₂ and CeF₃, the gap in r²SCAN+U was about 1 to 3 eV too narrow (against the measured gaps in Chen and Kaltsoyannis, J. Phys. Chem. C 126, 11426, 2022; Lukens et al., Chemical Science, 2023; and Itoh et al., Journal of Luminescence, 2009).", "r²SCAN+U can choose the wrong magnetic order, or give one to a crystal that really has none."], "caution": "Some of these results are doubtful; see the notes after them.", "values": {"formation_energy_eV_per_atom": -3.121, "energy_above_hull_meV_per_atom": 12, "band_gap_eV": 1.39, "gap_is_direct": false, "least_direct_gap_eV": 1.4, "density_g_per_cm3": 5.85, "volume_Å3_per_atom": 12.71, "magnetic_order": "ferromagnetic", "kind_of_order_is_decided_in_this_method": false, "net_moment_μB_per_formula_unit": 1.0, "dimensions_of_bonding": 3, "is_polar": false, "nearest_neighbours_Å": {"Li–O": 1.91, "Ce–O": 2.39}, "neighbours": {"Li": "4 O at 1.91 to 2.12 Å [LiO₄, with angles of 87 to 136°]", "Ce": "7 O at 2.39 to 2.55 Å", "O1": "2 Li at 1.91 and 1.98 Å (152° apart) and 3 Ce (1 at 2.39, 1 at 2.43 and 1 at 2.49 Å)", "O2": "2 Li at 2.11 and 2.12 Å (99° apart) and 4 Ce at 2.47 to 2.55 Å"}, "shortest_distances_of_other_pairs_Å": {"Li–Ce": 2.74, "Li–Li": 3.14, "Ce–Ce": 3.65}, "lowest_mixture_of_other_formulas": [{"formula": "Ce2O3", "space_group": "Ia-3", "share_of_atoms": 0.625, "formation_energy_eV_per_atom": -3.795, "structure_is_from": "the Materials Project"}, {"formula": "Li2O", "space_group": "Fm-3m", "share_of_atoms": 0.375, "formation_energy_eV_per_atom": -2.031, "structure_is_from": "the Materials Project"}], "energy_above_that_mixture_meV_per_atom": 12}, "structure": {"cell": {"a": 5.815, "b": 6.126, "c": 5.837, "beta": 102.11}, "sites": [["Li", "4e", 0.1671, 0.1404, 0.1897], ["Ce", "4e", 0.2969, 0.5714, 0.1942], ["O", "4e", 0.0725, 0.6316, 0.7996], ["O", "4e", 0.4095, 0.2409, 0.9853]], "relaxed_in": "r²SCAN+U (U = 1 eV on Ce)", "before_relaxation": {"source": "a calculated one from the Materials Project", "space_group": "P2_1/c", "cell": {"a": 5.89, "b": 6.072, "c": 5.817, "beta": 104.06}, "sites": [["Li", "4e", 0.1655, 0.1325, 0.1817], ["Ce", "4e", 0.2987, 0.5725, 0.195], ["O", "4e", 0.0667, 0.6373, 0.8063], ["O", "4e", 0.4104, 0.2469, 0.9865]]}}, "notes_on_the_results": {"notes": ["Another state ties with parallel spins, which are shown by convention.", "Through its 4 O, Li shares a face with 1 Ce, edges with 3 Ce, and corners with 4 Li (Li–O–Li 99 to 152°) and 5 Ce. Through its 7 O, Ce shares a face with 1 Li, edges with 3 Li and 7 Ce, and corners with 5 Li and 4 Ce.", "Another structure of this formula, one built by analogy with a form of LiGdO₂, in space group Pnma, lies 1 meV per atom above the crystal, which counts as a tie, and its volume is about 12% larger.", "The relaxed crystal is itself among the listed phases, one from the Materials Project, and the Materials Project or the COD lists a sample in its space group.", "The magnetic order is undecided, since the lowest states are too close to rank with confidence.", "The gap depends on the order: in r²SCAN+U and on the same k-points, another state, with opposed spins and no net moment, has a gap that is 0.12 eV wider.", "Occupations of the f shells' natural orbitals, out of 1 for each spin, with U = 1 eV on Ce: Ce, majority 0.98, 0.04, 0.03 × 2, 0.02, 0.01 × 2 and minority 0.03, 0.02 × 2, 0.01 × 4.", "The band gap is indirect, from a point near k = (0.13, 0, 0.31) to the zone-boundary point k = (0.5, 0, 0). Both edges of the gap belong to the majority spin. The least direct gap within one spin lies at the zone-boundary point k = (0.5, 0, 0). Here k is in the reciprocal axes of the conventional cell."]}, "run_times": {"relaxation_and_ground_state": ["r²SCAN+U single point, 10 runs (16 atoms): from 16 s (48 k-points, light settings) to 65 s (48 k-points, spin-polarised, light settings) on 4 vCPUs (AMD EPYC), summing to 8.0 min.", "r²SCAN+U single point, 14 runs (spin-polarised): from 16 s (16 atoms, 48 k-points, light settings) to 3.1 min (16 atoms, 200 k-points) on 16 vCPUs (AMD EPYC), summing to 12 min.", "r²SCAN+U search for the lowest filling of the orbitals, 2 runs (16 atoms, spin-polarised, light settings): 24 s (12 k-points) and 63 s (18 k-points) on 4 vCPUs (AMD EPYC).", "r²SCAN+U relaxation (16 atoms, 48 k-points, spin-polarised, 10 steps): 3.7 min on 16 vCPUs (AMD EPYC).", "r²SCAN+U single point with band energies, 2 runs (16 atoms, 200 k-points, spin-polarised): 50 s (bands at 124 k-points) and 52 s (bands at 31 k-points) on 16 vCPUs (AMD EPYC).", "Together these used 5.2 vCPU-hours."]}}